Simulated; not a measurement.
{"formula": "Sr7Mn4O15", "space_group": "P2_1/c", "property": "Bader charges", "method": {"name": "r²SCAN+U (U = 1.7 eV on Mn), with Bader's analysis of the density", "program": "our DFT code", "known_error": "In our tests on over 100 crystals, our DFT code's and VASP's mean charges of an element differed by 0.01 e in the median, and by about 0.3 e at most, in perchlorates, where our DFT code's match a calculation with all the electrons."}, "notes": ["Sites are numbered by element in the order of the structure's list, and are given only where an element's atoms differ by 0.05 e or more.", "A Bader charge is not an oxidation state: in a salt it's usually smaller, and in an alloy it also counts how the atoms share the space.", "Our own script averages the atoms' charges, and gives any maximum of the density on a bond between two like atoms of a non-metal or metalloid to those atoms.", "The remaining notes are on the crystal's structure and ground state.", "In our tests on oxides, the gap in r²SCAN with a U missed measured ones by 0.5 eV on average, and was about as often too wide as too narrow.", "r²SCAN+U can choose the wrong magnetic order, or give one to a crystal that really has none."], "structure": {"cell": {"a": 6.821, "b": 9.629, "c": 10.378, "beta": 91.85}, "sites": [["Sr", "2a", 0, 0, 0], ["Sr", "4e", 0.1493, 0.1497, 0.303], ["Sr", "4e", 0.3223, 0.0026, 0.6677], ["Sr", "4e", 0.4982, 0.6859, 0.4655], ["Mn", "4e", 0.0758, 0.666, 0.9259], ["Mn", "4e", 0.2784, 0.6693, 0.7212], ["O", "2c", 0, 0, 0.5], ["O", "4e", 0.007, 0.6008, 0.7537], ["O", "4e", 0.1629, 0.245, 0.5479], ["O", "4e", 0.1784, 0.6754, 0.3377], ["O", "4e", 0.1831, 0.7246, 0.083], ["O", "4e", 0.3372, 0.5818, 0.8842], ["O", "4e", 0.3396, 0.5185, 0.6237], ["O", "4e", 0.476, 0.2473, 0.7879]], "relaxed_in": "r²SCAN+U (U = 1.7 eV on Mn)", "starting_structure": "a calculated one from the Materials Project"}, "values": {"mean_charges_e": {"Sr": 1.61, "Mn": 1.96, "O": -1.27}, "charges_of_unlike_sites_e": {"Sr1": 1.64, "Sr2": 1.61, "Sr3": 1.63, "Sr4": 1.58, "O1": -1.24, "O2": -1.27, "O3": -1.29, "O4": -1.28, "O5": -1.24, "O6": -1.27, "O7": -1.29, "O8": -1.3}, "mean_basin_volumes_Å3": {"Sr": 16.3, "Mn": 6.5, "O": 13.4}}, "ground_state": {"method": "r²SCAN+U", "program": "our DFT code", "energy_above_hull_meV_per_atom": 0, "magnetic_order": "antiferromagnetic"}, "run_times": {"this_property": ["Our DFT code, r²SCAN+U single point with Bader charges (52 atoms, 60 k-points, spin-polarised): 3.8 min on 16 vCPUs (AMD EPYC)."]}}